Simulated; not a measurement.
{"formula": "LiSr2RuO6", "space_group": "P2_1/c", "property": "electric field gradients and quadrupole couplings", "method": {"name": "r²SCAN", "program": "dft", "known_error": "In our tests on 74 crystals, none a known magnet or with a U, 83 quadrupole couplings lay typically 10% from the measured ones, but small ones can be far off, and in four salts with nearly degenerate d orbitals Fe's Mössbauer splittings were mostly 1.6 to 3 times too large."}, "notes": ["The gradients are for atoms at rest. Vzz is the tensor's principal value of largest size. A coupling is the size of eQVzz/h, for the isotope's tabulated quadrupole moment Q (Stone, IAEA, INDC(NDS)-0833, 2021). A site's number counts its element's sites in the structure's order.", "The gradients are those of the magnetic state, whose order, uneven filling of the orbitals or slight distortion can give a site a gradient or an asymmetry that the structure's symmetry forbids. Where it makes a site's atoms differ, the largest is given. An NQR line leaves out the hyperfine field of that order, which would split it.", "The remaining notes are on the crystal's structure and ground state.", "Without a U, r²SCAN can turn an insulating oxide or halide with moments into a metal.", "r²SCAN can give a metal moments that are too large, or that the real one lacks, and can choose the wrong order."], "caution": "Some of these results are doubtful; see the notes after them.", "values": {"sites": {"Li": {"Vzz_1e21_V_per_m2": 0.01}, "Sr": {"Vzz_1e21_V_per_m2": -1.7, "asymmetry": 0.01, "isotope": "87Sr", "quadrupole_coupling_size_MHz": 12.5, "highest_NQR_line_MHz": 2.09}, "Ru": {"Vzz_1e21_V_per_m2": -0.41, "asymmetry": 0.54, "isotope": "101Ru", "quadrupole_coupling_size_MHz": 4.59, "highest_NQR_line_MHz": 1.31}, "O1": {"Vzz_1e21_V_per_m2": 2.68, "asymmetry": 0.14, "isotope": "17O", "quadrupole_coupling_size_MHz": 1.66, "highest_NQR_line_MHz": 0.495}, "O2": {"Vzz_1e21_V_per_m2": 2.83, "asymmetry": 0.09, "isotope": "17O", "quadrupole_coupling_size_MHz": 1.75, "highest_NQR_line_MHz": 0.525}, "O3": {"Vzz_1e21_V_per_m2": 2.85, "asymmetry": 0.11, "isotope": "17O", "quadrupole_coupling_size_MHz": 1.77, "highest_NQR_line_MHz": 0.529}}}, "structure": {"cell": {"a": 5.56, "b": 5.507, "c": 9.551, "beta": 125.53}, "sites": [["Li", "2a", 0, 0, 0], ["Sr", "4e", 0.2501, 0.0065, 0.7493], ["Ru", "2d", 0.5, 0, 0.5], ["O", "4e", 0.2199, 0.0011, 0.2608], ["O", "4e", 0.2741, 0.7307, 0.0212], ["O", "4e", 0.2923, 0.2503, 0.0208]], "relaxed_in": "r²SCAN", "starting_structure": "a calculated one from the Alexandria database"}, "ground_state": {"method": "r²SCAN", "program": "dft", "energy_above_hull_meV_per_atom": 11, "magnetic_order": "ferromagnetic"}, "notes_on_the_results": {"notes": ["At Sr, Ru, O1, O2 and O3, a coarser mesh of k-points may change the gradient by up to a quarter, or by 0.04 × 10²¹ V/m² where it is small.", "At Li the asymmetry comes out as 0.17, with Vzz at 72° to its shortest bond (to O), and 7Li's coupling and highest NQR line as 0.014 and 0.007 MHz. Only Vzz is given as a value, and it shows only that the gradient is near zero, since in a metal so small a one may be mostly the k-mesh's noise.", "The remaining notes are on the crystal's structure and ground state.", "The ground state leaves out spin–orbit coupling, which is strong on Ru, and can change or remove the moments, and with them the order and any gap."]}, "run_times": {"this_property": ["r²SCAN single point with electric field gradients, 2 runs (20 atoms, spin-polarised): 85 s (378 k-points) and 2.8 min (768 k-points) on 16 vCPUs (Intel Xeon)."]}}